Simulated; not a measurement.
{"material": "amorphous SiO₂/largely crystalline HfO₂ with an oxide layer of 75% Sr and 25% Ga", "family": "dipole layers between amorphous silica and largely crystalline hafnia", "design": {"dopant": "Sr", "codopant": "Ga", "share": 25}, "added_cations_1e14_per_cm2": {"Ga": 1.81, "Sr": 5.44}, "method": "Learned potentials made this structure. NEP89 quenched the two films, and PET-MAD relaxed them, and then, with every mass set to 25 u, melted the middle of the stack at 5000 K, held it at 3200 K for 4.5 ps, cooled it to 1400 K in 9 ps and then to 100 K, and relaxed it. r²SCAN at 500 eV (PAW, Γ point, dipole correction) then relaxed it for up to 12 steps, towards 0.12 eV/Å. Atoms tagged 0 stayed where the potentials put them, and those tagged 2 moved as one body. The undoped stacks' and crystalline oxides' values were calculated beforehand in the DFT code, with the same PAW files. A threshold shift is the vacuum step of a blank, which is the same stack with a layer of HfO₂, less this stack's.", "check_against_measurements": "This method missed its check: for six elements, differences between mean shifts were 0.32 V off, where 0.25 was allowed and predicting no change gives 0.44. That supports a large change's direction, and not its size. The other quantities are unchecked. No measured shift was compared for Ga. Measured with Sr alone, in other stacks: the most negative of five caps of unknown dose (Kirsch et al., Applied Physics Letters, 2008), whose shifts were 0.25 to 0.6 V in size (Sivasubramani et al., VLSI Symposium 2007).", "limits": "There is no silicon channel, gate metal or fixed charge, and the layer was put at the interface by hand. The potentials have no explicit long-range electrostatics. PET-MAD's energies favour large dipoles more than r²SCAN's do, so it probably exaggerates differences between layers. The slab's free faces can set its gap. The melt's height is fixed by an assumed volume for each oxide, which the added thickness mostly repeats.", "note": "This is one small glass. Its step scatters from glass to glass by 0.6 to 1.2 V, depending on the layer, so only the mean of many is a prediction. A state's shares are as the DFT code divides it among the atoms, and another division would give other shares.", "zero_of_the_shifts": "The blank only adds HfO₂ to HfO₂, which should shift nothing, yet its vacuum step lies 0.26 ± 0.05 V from that of the stack with no layer, for an unknown cause. So the zero of these shifts is unsure by about that much, and those from the blank were mostly more negative than the measured ones.", "threshold_shift_of_all_cells_V": {"mean": -0.777, "standard_error": 0.074, "cells": 128, "mean_from_the_stack_with_no_layer": -0.512}, "r2SCAN": {"vacuum_step_hafnia_less_silica_eV": -0.746, "slab_gap_eV": 4.178, "highest_filled_state_shares": {"O": 0.92, "Si": 0.01, "Hf": 0.06, "Ga": 0.0, "Sr": 0.01}, "lowest_empty_state_shares": {"O": 0.51, "Si": 0.01, "Hf": 0.35, "Ga": 0.11, "Sr": 0.02}, "threshold_shift_V": -0.672, "largest_force_left_eV_per_angstrom": 0.119, "dopants": {"Ga": {"effective_coordination_number": 3.95, "oxygen_bond_angstrom": 1.846, "share_of_its_oxygens_on_Si": 0.25, "share_of_its_oxygens_on_Hf": 0.75}, "Sr": {"effective_coordination_number": 5.64, "oxygen_bond_angstrom": 2.568, "share_of_its_oxygens_on_Si": 0.5, "share_of_its_oxygens_on_Hf": 0.61}}, "Si_O_Si_bridges": 42, "oxygens_on_one_Si": 12, "O_O_bonds": 0}, "structure_from_the_learned_potentials": {"cell_angstrom": [10.5, 10.5, 29.0], "elements": "O O O O O O Si O O O O O Si Si O O Si O O Si O O Si Si O O O Si O Si Si O O O O O Si O O O Si O O Si Si Si O Si Si Si Si Si O O Si Si O O O O O Si O O Si O O O O O O O Hf O Hf Hf O Hf Hf Hf O Hf O O O O O O O Hf Hf O Hf Hf O O O O Hf O O O Hf O O O O Hf O O O O O Hf O O O Hf Hf Hf O Hf O O O Hf Hf O O O O O O O O O O Hf Hf O O O Hf O O O O Ga Ga Sr Sr O O Sr O Sr Sr O O O Sr", "tags": "11011101000011110100001111110101011001101010001011111001111110011000000121112121222212212121211121221121211211122111211112222122112212222121112211111111111111111", "positions_angstrom": [[3.967, 2.058, 17.86], [2.281, 0.154, 12.719], [5.738, 10.232, 6.292], [5.617, 7.398, 13.099], [2.074, 4.969, 11.964], [4.323, 1.3, 10.74], [6.43, 6.566, 7.52], [10.151, 6.213, 11.614], [1.25, 0.537, 7.405], [0.655, 1.933, 5.285], [3.642, 8.702, 6.73], [6.142, 5.999, 9.042], [3.648, 3.186, 16.649], [5.129, 6.856, 10.022], [10.064, 1.336, 9.083], [8.056, 0.26, 10.972], [0.728, 7.141, 7.921], [2.198, 1.803, 9.516], [9.621, 7.134, 5.375], [8.644, 1.46, 8.26], [10.139, 5.967, 7.679], [3.02, 0.403, 5.612], [4.109, 6.868, 12.693], [9.062, 3.296, 13.212], [7.668, 8.662, 12.613], [7.76, 2.306, 9.358], [9.366, 8.617, 10.726], [0.714, 5.412, 12.588], [0.461, 9.756, 5.18], [6.111, 8.639, 12.156], [0.999, 1.764, 8.442], [4.481, 6.058, 11.298], [2.16, 6.698, 7.269], [0.876, 7.314, 9.504], [6.486, 2.112, 11.773], [4.944, 6.432, 6.806], [1.363, 0.512, 5.789], [9.281, 2.226, 14.445], [9.626, 10.245, 13.048], [7.773, 0.113, 8.033], [3.375, 0.623, 9.621], [8.379, 9.39, 5.863], [4.978, 3.814, 16.065], [7.14, 9.61, 6.92], [4.124, 10.233, 6.67], [3.674, 7.267, 7.441], [4.447, 1.8, 13.392], [10.28, 2.947, 6.27], [0.106, 7.603, 10.879], [8.776, 9.624, 11.861], [2.363, 9.376, 11.802], [7.827, 1.86, 10.924], [7.874, 4.218, 13.683], [0.056, 8.493, 7.326], [9.87, 8.713, 5.873], [5.197, 1.196, 12.145], [0.039, 4.027, 13.22], [1.083, 8.407, 11.852], [2.571, 2.547, 15.652], [8.461, 0.28, 16.241], [8.999, 2.637, 11.73], [9.252, 5.818, 6.322], [8.962, 2.128, 6.808], [5.914, 8.164, 10.618], [2.043, 6.587, 14.925], [9.746, 4.379, 5.679], [3.961, 7.389, 9.036], [6.796, 8.162, 7.584], [7.65, 5.815, 6.728], [4.055, 0.388, 8.163], [0.745, 3.134, 7.585], [2.714, 9.787, 10.235], [5.224, 6.693, 22.29], [8.517, 4.298, 19.58], [6.971, 8.365, 19.757], [7.144, 8.993, 16.438], [5.223, 2.809, 23.764], [8.805, 5.841, 18.244], [3.473, 4.105, 23.394], [5.212, 0.43, 18.27], [1.724, 2.81, 23.766], [6.974, 9.356, 23.391], [10.474, 0.327, 22.005], [6.973, 2.856, 21.809], [1.736, 9.384, 20.151], [5.226, 8.062, 23.761], [5.223, 0.002, 23.816], [3.079, 4.246, 17.81], [3.471, 2.855, 21.809], [1.788, 5.785, 18.375], [3.473, 9.356, 23.391], [10.224, 2.064, 18.036], [6.971, 4.106, 23.393], [10.443, 3.233, 19.637], [5.189, 9.511, 19.752], [1.745, 1.746, 19.965], [3.473, 0.328, 22.002], [7.36, 7.417, 18.003], [8.721, 6.692, 22.291], [10.477, 8.106, 21.805], [0.186, 9.916, 18.147], [8.752, 1.775, 20.166], [10.474, 9.353, 23.392], [3.273, 10.03, 18.152], [3.474, 5.578, 22.004], [0.052, 7.263, 17.979], [5.172, 1.718, 20.146], [1.723, 6.692, 22.289], [0.688, 0.013, 15.5], [7.07, 9.89, 18.299], [0.027, 4.696, 18.119], [8.724, 8.061, 23.762], [8.723, 0.002, 23.82], [6.872, 3.091, 19.741], [1.767, 5.618, 16.169], [1.965, 8.122, 15.455], [10.474, 2.853, 21.811], [8.79, 0.625, 18.442], [10.48, 8.375, 19.767], [3.56, 3.182, 19.643], [8.776, 6.973, 20.141], [5.224, 1.442, 22.291], [3.474, 8.105, 21.807], [1.723, 5.251, 23.817], [5.223, 5.252, 23.818], [0.291, 8.777, 16.379], [1.723, 1.442, 22.293], [8.725, 2.811, 23.766], [9.034, 8.256, 15.68], [5.285, 4.236, 19.441], [8.72, 5.252, 23.82], [6.972, 5.578, 22.004], [1.639, 6.898, 20.139], [6.977, 8.106, 21.806], [1.723, 8.06, 23.76], [6.976, 0.33, 22.003], [1.724, 0.001, 23.819], [3.532, 8.311, 19.682], [10.472, 4.106, 23.395], [6.186, 7.573, 15.634], [5.291, 7.075, 20.162], [7.908, 4.973, 16.762], [8.725, 1.443, 22.294], [10.471, 5.578, 22.006], [7.008, 1.911, 18.127], [3.421, 6.289, 14.045], [1.786, 4.264, 19.893], [9.588, 0.427, 14.733], [1.763, 0.249, 18.911], [2.392, 2.618, 12.366], [7.845, 6.526, 14.26], [3.49, 8.307, 12.304], [5.551, 10.124, 12.42], [7.029, 2.777, 15.69], [5.524, 10.368, 16.342], [3.264, 0.1, 15.012], [0.39, 3.451, 16.027], [8.836, 9.562, 19.879], [0.775, 6.376, 13.912], [3.316, 7.103, 18.125], [5.348, 5.935, 17.284]]}, "structure_after_r2SCAN": {"cell_angstrom": [10.5, 10.5, 29.0], "elements": "O O O O O O Si O O O O O Si Si O O Si O O Si O O Si Si O O O Si O Si Si O O O O O Si O O O Si O O Si Si Si O Si Si Si Si Si O O Si Si O O O O O Si O O Si O O O O O O O Hf O Hf Hf O Hf Hf Hf O Hf O O O O O O O Hf Hf O Hf Hf O O O O Hf O O O Hf O O O O Hf O O O O O Hf O O O Hf Hf Hf O Hf O O O Hf Hf O O O O O O O O O O Hf Hf O O O Hf O O O O Ga Ga Sr Sr O O Sr O Sr Sr O O O Sr", "tags": "11011101000011110100001111110101011001101010001011111001111110011000000121112121222212212121211121221121211211122111211112222122112212222121112211111111111111111", "positions_angstrom": [[4.269, 2.328, 17.669], [2.42, 0.278, 12.696], [5.738, 10.232, 6.292], [5.764, 7.503, 13.035], [2.165, 5.123, 11.836], [4.392, 1.384, 10.698], [6.43, 6.566, 7.52], [10.203, 6.37, 11.612], [1.25, 0.537, 7.405], [0.655, 1.933, 5.285], [3.642, 8.702, 6.73], [6.142, 5.999, 9.042], [3.896, 3.46, 16.479], [5.167, 6.904, 10.001], [10.066, 1.325, 9.076], [8.128, 0.381, 10.891], [0.728, 7.141, 7.921], [2.212, 1.827, 9.495], [9.621, 7.134, 5.375], [8.644, 1.46, 8.26], [10.139, 5.967, 7.679], [3.02, 0.403, 5.612], [4.251, 6.974, 12.666], [9.191, 3.445, 13.08], [7.813, 8.752, 12.469], [7.779, 2.39, 9.288], [9.515, 8.785, 10.595], [0.826, 5.555, 12.504], [0.461, 9.756, 5.18], [6.244, 8.72, 12.064], [0.999, 1.764, 8.442], [4.583, 6.121, 11.301], [2.16, 6.698, 7.269], [0.944, 7.339, 9.489], [6.57, 2.225, 11.716], [4.944, 6.432, 6.806], [1.363, 0.512, 5.789], [9.428, 2.379, 14.303], [9.755, 10.388, 12.915], [7.773, 0.113, 8.033], [3.412, 0.681, 9.621], [8.379, 9.39, 5.863], [5.198, 4.11, 15.842], [7.14, 9.61, 6.92], [4.124, 10.233, 6.67], [3.674, 7.267, 7.441], [4.61, 1.872, 13.363], [10.28, 2.947, 6.27], [0.203, 7.73, 10.85], [8.897, 9.755, 11.745], [2.461, 9.471, 11.815], [7.9, 1.982, 10.858], [8.005, 4.372, 13.536], [0.056, 8.493, 7.326], [9.87, 8.713, 5.873], [5.303, 1.276, 12.079], [0.172, 4.156, 13.105], [1.173, 8.506, 11.851], [2.771, 2.838, 15.516], [8.712, 0.511, 16.117], [9.098, 2.77, 11.605], [9.252, 5.818, 6.322], [8.962, 2.128, 6.808], [5.973, 8.227, 10.538], [2.205, 6.744, 14.835], [9.746, 4.379, 5.679], [3.961, 7.389, 9.036], [6.796, 8.162, 7.584], [7.65, 5.815, 6.728], [4.055, 0.388, 8.163], [0.745, 3.134, 7.585], [2.784, 9.837, 10.238], [5.532, 6.95, 22.133], [8.786, 4.556, 19.418], [7.256, 8.616, 19.606], [7.393, 9.236, 16.304], [5.531, 3.066, 23.606], [9.101, 6.094, 18.096], [3.782, 4.362, 23.236], [5.504, 0.7, 18.134], [2.032, 3.067, 23.609], [7.283, 9.613, 23.234], [10.782, 0.583, 21.848], [7.282, 3.112, 21.652], [2.033, 9.657, 20.004], [5.534, 8.318, 23.604], [5.532, 0.258, 23.658], [3.39, 4.515, 17.67], [3.78, 3.111, 21.652], [2.078, 6.03, 18.248], [3.782, 9.613, 23.234], [10.513, 2.305, 17.896], [7.28, 4.362, 23.236], [10.738, 3.481, 19.494], [5.468, 9.772, 19.605], [2.056, 1.994, 19.798], [3.782, 0.584, 21.844], [7.652, 7.661, 17.852], [9.03, 6.948, 22.134], [10.785, 8.363, 21.648], [0.477, 10.156, 17.988], [9.048, 2.035, 20.012], [10.782, 9.61, 23.235], [3.564, 10.296, 17.981], [3.783, 5.835, 21.847], [0.314, 7.512, 17.825], [5.471, 1.972, 19.981], [2.031, 6.948, 22.132], [0.91, 0.226, 15.344], [7.341, 10.141, 18.166], [0.316, 4.942, 18.022], [9.032, 8.317, 23.605], [9.031, 0.259, 23.663], [7.167, 3.343, 19.595], [1.942, 5.826, 16.106], [2.161, 8.302, 15.288], [10.783, 3.11, 21.654], [9.068, 0.874, 18.301], [10.778, 8.633, 19.619], [3.858, 3.436, 19.488], [9.081, 7.232, 19.984], [5.533, 1.699, 22.134], [3.783, 8.362, 21.65], [2.031, 5.508, 23.659], [5.531, 5.508, 23.661], [0.518, 8.995, 16.228], [2.032, 1.698, 22.136], [9.033, 3.068, 23.609], [9.267, 8.512, 15.513], [5.586, 4.485, 19.288], [9.028, 5.508, 23.662], [7.28, 5.834, 21.846], [1.927, 7.166, 19.985], [7.285, 8.363, 21.649], [2.031, 8.317, 23.603], [7.284, 0.586, 21.846], [2.033, 0.258, 23.662], [3.82, 8.574, 19.527], [10.781, 4.362, 23.238], [6.411, 7.824, 15.522], [5.59, 7.332, 19.991], [8.271, 5.231, 16.552], [9.034, 1.7, 22.137], [10.78, 5.835, 21.848], [7.304, 2.168, 17.974], [3.574, 6.364, 14.0], [2.098, 4.514, 19.763], [9.8, 0.595, 14.584], [2.046, 0.501, 18.741], [2.574, 2.802, 12.458], [8.053, 6.657, 14.218], [3.592, 8.398, 12.3], [5.691, 10.21, 12.328], [7.198, 2.93, 15.535], [5.814, 10.658, 16.198], [3.483, 0.269, 14.984], [0.541, 3.701, 15.896], [9.134, 9.827, 19.726], [0.921, 6.47, 13.86], [3.598, 7.366, 17.969], [5.612, 6.167, 17.183]]}, "run_times": ["melt and quench of 2 cells with the learned potential PET-MAD, 64 runs (161 atoms): 2,079 to 7,228 s each on 4 vCPUs (AMD EPYC, Intel Xeon).", "r²SCAN relaxation, 128 runs (161 atoms): 100 to 903 s each on 16 vCPUs (AMD EPYC, Intel Xeon).", "HSE06 single point, 4 runs (161 atoms): 386 to 603 s each on 16 vCPUs (AMD EPYC)."]}